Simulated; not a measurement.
{"formula": "SnICl", "space_group": "Pnma", "property": "dielectric response", "method": {"name": "r²SCAN perturbation theory for the field, and r²SCAN+rVV10 finite displacements for the vibrations, at 0 K", "program": "dft", "known_error": "In our tests against measurements, in r²SCAN, electronic permittivities of main-group and closed-shell compounds were typically 4% too high (65 crystals), and static ones from 20 to 40 were 16% off (20, mostly measured at room temperature)."}, "notes": ["The indices and the reflectance, at normal incidence, hold well below the gap and above the vibrations, and the polarisability is by Clausius and Mossotti's relation. A single permittivity is a mean over directions, and the single index and the reflectance follow from the mean electronic permittivity. The principal indices are listed lowest first, and the birefringence is their spread.", "Tensors have x along a and y in the plane of a and b, and a Born tensor is that of the atom at its site's listed position, with a row for each direction of the field.", "The listed frequencies are harmonic, at Γ and transverse, with each degenerate set given once. Stability away from Γ wasn't calculated.", "The values leave out spin–orbit coupling.", "The remaining notes are on the crystal's structure and ground state.", "The gap of a halide in r²SCAN+rVV10 is typically 25 to 35% too narrow, by our tests.", "With spin–orbit coupling a gap in r²SCAN+rVV10 is usually too narrow, so it needn't be nearer the real one than the gap without."], "values": {"static_permittivity": 39.2, "electronic_permittivity": 6.04, "ionic_permittivity": 33.1, "refractive_index": 2.46, "principal_refractive_indices": [2.31, 2.368, 2.68], "birefringence": 0.369, "reflectance_below_the_gap": 0.178, "electronic_polarisability_Å3_per_formula_unit": 14.2, "static_permittivity_tensor": [[10.4, 0, 0], [0, 84.7, 0], [0, 0, 22.5]], "electronic_permittivity_tensor": [[5.34, 0, 0], [0, 7.18, 0], [0, 0, 5.61]], "born_charges_e": [{"site": "Sn", "mean": 3.57, "tensor": [[2.84, 0, 0.07], [0, 4.58, 0], [0.78, 0, 3.29]]}, {"site": "I", "mean": -1.65, "tensor": [[-1.14, 0, -0.6], [0, -2.64, 0], [-0.6, 0, -1.15]]}, {"site": "Cl", "mean": -1.93, "tensor": [[-1.7, 0, 0.22], [0, -1.94, 0], [0.88, 0, -2.14]]}], "infrared_active_frequencies_cm-1": [30, 44, 46, 61, 69, 114, 115, 120, 136, 154, 217, 223], "permittivity_that_each_adds": [0.5, 3.61, 25.6, 0.04, 0.48, 0.04, 0.85, 0.25, 0.92, 0.27, 0.21, 0.37], "other_optical_frequencies_cm-1": [21, 30, 31, 33, 51, 58, 60, 69, 79, 86, 90, 106, 114, 116, 137, 142, 150, 150, 152, 212, 219], "highest_polar_longitudinal_frequency_cm-1": 248}, "structure": {"cell": {"a": 8.525, "b": 4.384, "c": 10.139}, "sites": [["Sn", "4c", 0.1422, 0.25, 0.1489], ["I", "4c", 0.4901, 0.25, 0.83], ["Cl", "4c", 0.357, 0.25, 0.4466]], "relaxed_in": "r²SCAN+rVV10", "starting_structure": "a calculated one from the Materials Project"}, "ground_state": {"method": "r²SCAN+rVV10", "program": "dft", "energy_above_hull_meV_per_atom": 0, "magnetic_order": "none"}, "notes_on_the_results": {"notes": ["Of the 33.1 that the ions add to the mean permittivity, 25.6 comes from the vibration at 46 cm⁻¹ (kinetic energy 58% Sn, 30% I and 13% Cl) and 3.61 from that at 44 cm⁻¹ (67% Sn, 18% I and 16% Cl). The lowest vibration that adds 0.1 or more is at 30 cm⁻¹ (45% I, 45% Sn and 11% Cl), and adds 0.50. The polar vibrations' mean frequency, weighted by what each adds and taken over inverse squares, is 48 cm⁻¹.", "The lowest optical vibration's kinetic energy is 90% Sn, and the highest one's 84% Cl and 16% Sn.", "The structure's symmetry forbids piezoelectricity."]}, "run_times": {"this_property": ["r²SCAN+rVV10 finite-difference Γ-point phonons with their ground state (12 atoms, 40 k-points): 38 s on 16 vCPUs (AMD EPYC).", "r²SCAN DFPT permittivity and Born charges with their ground state (12 atoms, 40 k-points, further k-points of its own for the field's response): 27 s on 16 vCPUs (AMD EPYC).", "Together these used 17 vCPU-minutes."]}}